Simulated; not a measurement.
{"material": "amorphous La₆₂Hf₃₈ oxynitride with 35% N", "nominal_atomic_percent": {"Hf": 15.58, "La": 25.43, "N": 20.65, "O": 38.34}, "how_its_cells_were_made": "The learned potential PET-MAD-S 1.6 cooled 6 melts of about 100 atoms (starting temperature 4400 to 4500 K) at 97 to 300 K/ps, with its pressure corrected to DFT's, to 45% of their starting temperature, and then to 300 K in a few ps. VASP, in r²SCAN+rVV10 without spin, then relaxed each glass's atoms and volume at 0 K. Springs kept the hot anions from pairing. So fast a quench leaves more disorder than a real glass has, and the composition may really crystallise or unmix.", "cell": "Number 3 of 6. One cell's values scatter about the glass's.", "atoms_in_the_cell": {"Hf": 16, "La": 25, "N": 21, "O": 38}, "structure": {"method": "A learned potential's quench, last relaxed in r²SCAN+rVV10 by our DFT code.", "cubic_cell_side_angstrom": 11.75, "positions_angstrom": {"Hf": [[4.02, 6.28, 4.2], [5.66, 6.2, 9.76], [2.58, 0.63, 5.28], [8.55, 8.02, 5.2], [3.1, 3.69, 5.42], [10.61, 8.42, 2.47], [5.43, 3.25, 10.61], [11.49, 0.3, 8.35], [5.45, 0.72, 7.64], [1.16, 8.24, 0.03], [7.92, 8.1, 10.44], [10.02, 10.41, 11.33], [1.88, 11.26, 11.33], [8.16, 10.43, 2.06], [11.61, 11.69, 2.26], [9.03, 5.03, 3.79]], "La": [[2.24, 5.84, 8.86], [6.13, 10.73, 4.71], [0.29, 6.6, 5.35], [0.34, 2.57, 11.06], [5.88, 3.91, 2.73], [11.08, 7.83, 8.6], [2.64, 9.48, 3.57], [11.55, 10.33, 5.54], [4.54, 8.97, 11.32], [11.27, 3.43, 6.88], [3.05, 5.3, 0.79], [3.37, 1.19, 2.04], [8.91, 1.28, 4.95], [2.51, 9.52, 8.0], [0.45, 3.57, 3.08], [8.59, 5.59, 8.1], [8.36, 10.68, 7.95], [5.56, 8.26, 7.16], [2.57, 2.2, 8.48], [6.29, 0.0, 11.27], [10.59, 5.63, 0.16], [6.63, 3.49, 6.25], [8.71, 2.28, 9.46], [6.84, 7.36, 1.98], [8.8, 2.38, 1.48]], "N": [[6.86, 0.83, 6.22], [0.68, 6.87, 10.42], [3.99, 1.88, 6.48], [4.16, 7.47, 9.03], [6.29, 7.2, 11.42], [6.64, 4.27, 9.27], [4.79, 5.95, 2.41], [9.64, 7.08, 3.57], [0.16, 10.17, 0.55], [7.83, 3.35, 4.24], [4.89, 4.66, 5.05], [9.12, 8.82, 0.83], [3.8, 11.37, 0.26], [7.37, 9.34, 6.27], [7.12, 7.26, 8.7], [2.4, 2.34, 4.07], [10.1, 0.17, 6.74], [8.91, 0.01, 0.63], [1.23, 11.46, 3.63], [1.4, 0.55, 9.73], [2.19, 5.38, 4.28]], "O": [[10.02, 0.07, 9.75], [0.23, 10.07, 8.02], [2.89, 7.84, 0.93], [1.79, 3.81, 9.95], [7.64, 5.23, 2.21], [7.98, 6.14, 5.65], [2.25, 10.3, 5.8], [1.42, 7.55, 7.28], [2.27, 9.46, 10.46], [6.35, 9.99, 1.3], [4.2, 4.91, 10.53], [7.6, 0.24, 3.28], [10.64, 1.59, 2.85], [1.15, 1.0, 6.79], [0.49, 8.53, 3.9], [10.09, 4.32, 2.2], [7.62, 9.04, 3.58], [10.8, 4.5, 4.79], [9.5, 9.27, 9.69], [9.38, 6.56, 10.14], [4.0, 11.52, 3.93], [7.05, 0.63, 9.04], [1.21, 1.01, 0.99], [8.88, 3.32, 7.29], [0.95, 4.27, 0.97], [10.99, 5.64, 7.54], [1.93, 4.11, 7.03], [11.13, 2.34, 8.84], [10.23, 8.36, 6.24], [4.38, 8.2, 4.82], [6.76, 9.79, 10.14], [6.94, 2.33, 11.62], [4.73, 1.78, 9.49], [10.19, 10.38, 3.17], [0.05, 7.23, 1.41], [4.4, 3.15, 0.92], [4.77, 10.64, 7.48], [9.84, 3.3, 11.31]]}}, "density": {"method": "The volume that VASP's r²SCAN+rVV10 gave after the learned potential's quench.", "known_error": "It was 4% from the measured density (root mean square) in 45 oxide glasses and dense films.", "g_per_cm3": 7.4}, "thermal_conductivity": {"method": "Calculated by the harmonic theory of Allen and Feldman, in r²SCAN+rVV10 without spin, by our plane-wave PAW DFT code. That relaxed the cell's atoms again at its volume, to 0.003 eV/Å, and found its force constants by perturbation theory, at 500 eV and Γ. They were interpolated to 4×4×4 wavevectors, with the long-ranged forces of the Born charges. A mode's diffusivity sums its couplings to the others by the heat flux, and we gave that sum's delta function a Gaussian's standard deviation of 0.88 meV, which is four spacings of the lower half of the modes. The modes have Bose–Einstein statistics, and the structure is frozen at every temperature. Anharmonicity, the long free paths of sound waves, any electrons' heat and a film's interfaces are left out.", "known_error": "It usually reads low, and it failed its check on films. For about 55 bulk oxide glasses at room temperature, it gave a median 0.8 of the measured value, and 0.65 to 1.1 for eight in ten. About a quarter of those were measured as diffusivities, which we multiplied by our own heat capacities. For 19 oxide and nitride films the median was 0.8 too, but that range was 0.5 to 1.6, and it predicted the changes between one laboratory's films no better than assuming none. In–Zn and In–Ga–Zn oxides read 0.45 to 0.75, and no oxide of Hf or Zr could be checked. Other temperatures are nearly unchecked, and the cold values can be much lower still, as Si₃N₄'s was at 100 K.", "at_300_k_w_per_m_k": 0.719, "along_x_y_and_z_at_300_k_w_per_m_k": [0.73, 0.728, 0.7], "by_temperature_w_per_m_k": {"100 K": 0.411, "150 K": 0.537, "200 K": 0.622, "250 K": 0.68, "300 K": 0.719, "400 K": 0.766, "500 K": 0.791, "600 K": 0.805}}, "dielectric_response": {"method": "Perturbation theory in r²SCAN+rVV10 by our DFT code, on a shifted 2×2×2 mesh, with the ions' part from the harmonic modes at Γ. One soft mode can dominate that part in a cell.", "known_error": "These weren't themselves checked against measurements. In 356 oxide cells both constants were a median 2% above those of a method in VASP, whose static constant erred by about 25% against measured oxides. That one was 1.6 to 1.8 times too high for five of nine films with much La or Zr, and only 0.4 to 0.6 of the four highest measured constants, those of Nb₂O₅, SrTa₂O₆, LaLuO₃ and a bismuth borate.", "electronic_dielectric_constant": 5.24, "static_dielectric_constant": 24.3, "mean_born_charges_e": {"Hf": 4.27, "La": 4.14, "N": -3.26, "O": -2.72}}, "notes_on_the_results": {"remarks": ["1 of the 6 melts showed Bragg peaks at first, and ended amorphous only when cooled again, faster."]}, "run_times": ["r²SCAN+rVV10 relaxation, perturbation theory with a field and Allen–Feldman sums in our DFT code (100 atoms): 1,082 s on 16 vCPUs (AMD EPYC)."]}